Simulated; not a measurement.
{"formula": "Ti4InN", "space_group": "Cmcm", "property": "vacancy", "of": {"defect": "N vacancy", "charge": 0}, "method": {"name": "r²SCAN supercell, relaxed in a fixed cell", "program": "dft", "known_error": "In 25 pure metals the vacancy's energy was 0.3 eV from the measured one on average and up to 1.1 eV off; no alloy or metallic compound was checked, and of magnetic compounds only two oxides, whose O vacancies were 0.3 and 0.9 eV too high."}, "notes": ["It is in a ferrimagnetic supercell of 48 atoms that repeats every 9.5 Å.", "In the compound the chemical potential of N is at most its element's, and wherever it is lower, the vacancy costs less by as much."], "caution": "The crystal's structure or ground state is in some doubt; see the notes after the results.", "structure": {"cell": {"a": 4.417, "b": 14.23, "c": 5.828}, "sites": [["Ti", "4a", 0, 0, 0], ["Ti", "4c", 0, 0.395, 0.25], ["Ti", "8f", 0, 0.2013, 0.5042], ["In", "4c", 0, 0.608, 0.25], ["N", "4c", 0, 0.8997, 0.25]], "relaxed_in": "r²SCAN", "starting_structure": "a calculated one from the Alexandria database"}, "values": {"formation_energy_with_its_atom_put_in_its_element_eV": 4.28, "the_same_with_no_atom_moved_eV": 4.41, "element_as": "N₂ molecules", "change_of_net_moment_muB": -0.6}, "ground_state": {"method": "r²SCAN", "program": "dft", "energy_above_hull_meV_per_atom": 66, "magnetic_order": "ferrimagnetic", "kind_of_order_is_decided_in_this_method": false}, "notes_on_the_results": {"notes": ["Relaxing moves the nearest atoms: 6 Ti by between 0.08 Å inwards and 0.11 Å outwards.", "A learned potential (PET-OMat) gave DFT its first guess, and found no other low minimum by pushing the atoms around this vacancy.", "The remaining notes are on the crystal's structure and ground state.", "DFT often gives a metal weak moments that the real one lacks, so this one's may not be real."]}, "run_times": {"this_property": ["The learned potential PET-OMat, relaxations of a supercell with a vacancy (47 atoms, 1 defect position): 35 s on 16 vCPUs (AMD EPYC).", "r²SCAN relaxation in a fixed cell, 2 runs (24 k-points, spin-polarised, 4 steps): 2.1 min (47 atoms) and 2.2 min (48 atoms) on 16 vCPUs (Intel Xeon).", "r²SCAN single point, 3 runs (spin-polarised): from 77 s (12 atoms, 864 k-points) to 9.6 min (47 atoms, 6×6×6 k-mesh) on 16 vCPUs (Intel Xeon), summing to 12 min.", "r²SCAN single point (12 atoms, 96 k-points, spin-polarised): 38 s on 4 vCPUs (Intel Xeon).", "Together these used 4.7 vCPU-hours.", "Its runs, timed or not, include those on the perfect crystal, but not any shared ones behind its element's energy."]}}